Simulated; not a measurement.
{"title": "Selective deposition: a molecule's loss from a full layer of Hacac [acetylacetone (enol)] on bare Mo(110), by H₂O [water]", "notation": "A star marks what is bound to the surface. Where an atom or a bond is called the face's, it may be the layer's.", "scope": "Only a few sorts of loss were searched, and “the by-product” is whatever leaves the layer. The co-reactant has to react within the layer. Any that splits elsewhere on the metal and diffuses in is left out. No other isomer of what leaves was searched.", "series": [{"series": "Selective deposition: a molecule's loss from a layer of Hacac [acetylacetone (enol)] on each surface, by H₂O [water]", "what_changes": "the surface"}, {"series": "Selective deposition: a molecule's loss from a layer of each inhibitor on bare Mo(110), by H₂O [water]", "what_changes": "the inhibitor"}, {"series": "Selective deposition: a molecule's loss from a layer of Hacac [acetylacetone (enol)] on bare Mo(110), by each co-reactant", "what_changes": "the co-reactant"}], "method": {"slab": "The slab was cut from the bulk crystal, with 4 atomic layers. The lowest 2 are held at the bulk's places. Its pattern was then repeated in a wider cell. It carries a layer of C₅H₇O₂ from Hacac, held by C–Mo and O–Mo bonds (Hacac → C₅H₇O₂* + ½ H₂), with 5 in the cell, or 3.3 per nm². Learned potentials proposed that packing, and it's full by our own criterion. For each sort of loss up to three molecules were tried, from the half that the potential finds better held (or the nearest pairs, for a disulfide), and the easiest is given. A weaker one may go sooner, and the last ones later. For this record DFT relaxed all but the 44 held atoms of the slab's 158 (Mo₈₈C₂₅H₃₅O₁₀), in a periodic cell of 12.96 by 13.34 Å at 117° (1.54 nm²) that is 27.5 Å high.", "dft": "Plane-wave PAW DFT, with a cutoff of 540 eV (around which the plane waves fade out), a 2×2 mesh of k-points shifted from Γ by 0.5 and 0.5 of a step, Gaussian smearing of 0.2 eV and a dipole correction. Each gas is one molecule in a box, at the same cutoff. Structures were converged on r²SCAN+rVV10's own forces, to 0.03 eV/Å unless a doubt says otherwise, by our optimiser, in which a learned potential only chooses the next point. Each energy is then a single point with a search for lower electronic states, magnetic ones included. The values in optB88-vdW, rev-vdW-DF2 and RPBE are such single points on r²SCAN+rVV10's structures, and not those methods' own minima or saddles. RPBE has no dispersion term, so can put a state that dispersion binds, as it does a large adsorbed molecule, far too high.", "search_for_poses": "The bound state is the lowest unreacted one that the searches for reactions met, so only places near the reacting sites were tried.", "search_for_reactions": "The sorts of reaction were chosen by rule, from the molecule's groups and the face's sites. Each was searched with the potential PET-MAD (PET-MAD-S 1.6, learned from r²SCAN without spin), with D3(BJ) added, from many docked starts at a few sites of each kind, by climbing from half-made bonds and by driving them. DFT followed the likeliest paths of the likeliest sorts, going by their tops and by how firmly their products are held. A product is its own path's, and a lower one may lie at another site. A saddle has a negative curvature in DFT, and was followed down on both sides. No barrier was searched for between the gas, the bound state and a path's own start. A lower path, or another reaction altogether, may exist.", "warnings": "The optimiser's points go through the program's interface for dynamics, which can warn of a trajectory's energy whenever the search jumps to an unrelated structure. A real change of electronic state at a given structure shows against its single point, and is then listed as a doubt.", "states": "All of these are r²SCAN+rVV10's, unless a key names another method. An atom's number is its place in the cell, and a bonded neighbour is any atom within about 1.3 times the sum of the covalent radii, which at a saddle can be a mere contact. Energies count from the surface before the step, with any arriving gas far away. An imaginary wavenumber is from DFT's curvature along a direction that the optimiser's model gave, so its size is a lower limit. Atoms' moments are Hirshfeld's. Where a molecule has no bound empty level, its LUMO is a state of its box. A d band's centre is taken from 10 eV below the Fermi level to 5 eV above. The dipole is the whole cell's, and is positive where its positive end is on top. Lists of vibrations hold the other atoms still, and so can give a smaller imaginary one. Positions are those of the molecule and the atoms that hold it, with the vacuum along +z."}, "known_errors": ["This method's transition states missed our check against measurements: r²SCAN+rVV10 put 18 of 19, mostly of small molecules on silicon and metals, lower against the gas than experiments do, and was off by 0.38 eV on average (76% of their mean size, or 3.7 decades in a rate at 250 °C), and rev-vdW-DF2 by 0.30 eV (59%). A second check judged r²SCAN+rVV10's mean errors by pass marks that we fixed beforehand. Its measurements are mostly of small molecules, and its desorptions mostly of weakly bound ones, near 200 K. The 55 free-energy barriers to desorption from metals were 22% off, mostly too high, which passes, but is no better than guessing one value for all (rev-vdW-DF2 was 30% off, mostly too low, and misses). Without Au and Ag r²SCAN+rVV10's error is 32%, which would miss. The 31 on bare oxides and graphite were 18% off, which passes (rev-vdW-DF2 was 29% off, and misses). The 20 prefactors of desorption were 1.5 decades off, mostly too high, which only just passes, but is no better than guessing one value for all. The 16 free-energy barriers to a first reaction on metals were 26% off, mostly too low, which misses (rev-vdW-DF2 was 26% off, mostly too low, and misses). The 14 free-energy barriers to a layer's decomposition on metals were 51% off, mostly too high, which misses, and is no better than guessing one value for all (rev-vdW-DF2 was 50% off, and misses). The worst was four times too high, in a perfect layer that left its fragments no free site, and 3 more layers gave no value. The 10 chances that a precursor reacts at a collision were 4.2 decades off, too high in 8, which misses, and is no better than guessing one value for all (rev-vdW-DF2 was 4.0 decades off, too high in 8, and misses). About half of those references are our estimates from the dose that saturates a face, whereas the calculation is for its best site. The 12 chances that H₂ or CH₄ reacts at a collision with a metal were 1.6 decades off, too high in 12, which passes (rev-vdW-DF2 was 1.0 decades off, too high in 10, and passes). The 43 full layers' densities were 27% off, which misses. On metals the outcome was right for 42 of 43 molecules that react on heating, and 18 of 27 that leave whole, which misses. Another 5 of its slowest cases hadn't ended. No rate was checked for a precursor of Mo, Ru or Hf, on a native oxide, or for any precursor on a layer.", "Outside the rates, energies are electronic ones, extrapolated to no smearing, with no zero-point, thermal or entropy terms and no spin–orbit coupling. They hold for this slab and coverage, and the slab's size wasn't varied for this case.", "The layer is one small, perfect patch, and its neighbours' rearranging adds noise to every energy. A molecule beside a gap, a step or an earlier loss may go much sooner. One that has made further bonds to the face or to its neighbours, which this layer leaves out, may go much later.", "These are calculated steps on ideal slabs, and no forecast of whether or where a film grows, even where the methods agree. A rule that we built on such steps called 22 of 50 published cases of selective deposition rightly (44%), where always saying “no selectivity” gets 25."], "doubts": ["Some of these results are doubtful; see the notes after them."], "binding": {"reference": "The binding counts from another form of the surface, 0.11 eV below the prepared one in r²SCAN+rVV10, which was met in this search, so that the surface's own rearrangement isn't taken for binding. “The surface alone” below is that form, whose levels and dipole can differ from the prepared one's.", "value": {"quantity": "adsorption energy, which is negative where it binds. With its sign turned it's the barrier to desorption, if none lies in the way of adsorption", "eV": {"r²SCAN+rVV10": -0.31, "optB88-vdW": -0.22, "rev-vdW-DF2": -0.17, "RPBE": 0.55}, "agreement": "The slab's 3 methods with dispersion agree on the sign, and span 0.14 eV, or 45% of r²SCAN+rVV10's value. RPBE, without dispersion, has the opposite sign to r²SCAN+rVV10."}, "held_by": "1 bond between its O and the face's Mo and 2 hydrogen bonds between its H and the face's O", "shortest_distances_Å": {"its O to the face's Mo": 2.23, "its H to the face's O": 1.57}, "its_most_stretched_bond": "O–H, by 4%", "states": {"the surface alone": {"bonded_neighbours_Å": {"Mo85": "O105 2.42, 10 Mo at 2.55 to 3.16", "O105": "C104 1.42, Mo88 2.10, Mo79 2.19, Mo85 2.42"}, "bader_charges_e": {"Mo85": 0.17, "O105": -1.14}, "work_function_eV": 3.09, "d_band_centres_from_the_fermi_level_eV": {"Mo85": -0.43}, "dipole_e_Å": 1.48}, "the free molecule": {"bonded_neighbours_Å": {"O159": "H160 0.96, H161 0.96", "H160": "O159 0.96"}, "bader_charges_e": {"O159": -1.13, "H160": 0.57}, "homo_lumo_gap_eV": {"r²SCAN+rVV10": 7.22}}, "the bound molecule": {"bonded_neighbours_Å": {"Mo85": "O159 2.23, 10 Mo at 2.54 to 3.14", "O105": "C104 1.38, Mo88 2.20, Mo79 2.23", "O159": "H161 0.98, H160 1.00, Mo85 2.23", "H160": "O159 1.00"}, "bader_charges_e": {"Mo85": 0.28, "O105": -1.18, "O159": -1.26, "H160": 0.64, "sum over the atoms from the gas": 0.01}, "work_function_eV": 3.05, "dipole_e_Å": 1.51}}, "vibrations": {"method": "r²SCAN+rVV10, harmonic, with imaginary wavenumbers written as negative", "moving_atoms": "H2O3", "zero_point_energy_less_the_reactants_eV": 0.12, "wavenumbers_per_cm": [3413, 3019, 1567, 952, 852, 746, 732, 686, 489, 479, 424, 373, 316, 253, 219]}, "positions_Å": "Mo79 11.26 4.80 12.83; Mo85 13.45 2.75 12.56; Mo88 10.69 2.19 12.65; C104 10.44 2.20 14.79; O105 11.21 3.30 14.48; O159 13.62 2.71 14.79; H160 12.65 2.91 14.94; H161 13.82 1.77 14.99"}, "reactions": [{"sort": "the group's replacement by the co-reactant", "equation": "C₅H₇O₂* + H₂O → Hacac + OH* (path 1 of 2)", "reacting_bonds": {"where_the_path's_search_began": "at a Mo atom bonded to two C, ten Mo and one O, for the first molecule that was tried", "bonds_to_form": ["H160–O109"], "bonds_to_break": ["O159–H160"], "pairs_that_the_search_drew_together": ["O159–Mo71"], "bonds_free_to_break_or_stay": ["C104–Mo88", "O105–Mo79", "O105–Mo85", "O105–Mo88", "C106–Mo71", "C106–Mo88", "C107–Mo71", "O109–Mo68", "O109–Mo71", "O109–Mo72"]}, "outcome": "One saddle was found on the path.", "doubts": ["Some of these results are doubtful; see the notes after them."], "reference": "Its energies count from another form of the surface, 0.11 eV below the prepared one in r²SCAN+rVV10.", "values": [{"quantity": "barrier, from the bound molecule to the highest saddle", "eV": {"r²SCAN+rVV10": 1.22, "optB88-vdW": 1.22, "rev-vdW-DF2": 1.23, "RPBE": 1.19}, "agreement": "The slab's 3 methods with dispersion span 0.01 eV, or 1% of r²SCAN+rVV10's value."}, {"quantity": "energy of the highest saddle, from the reactants apart", "eV": {"r²SCAN+rVV10": 0.9, "optB88-vdW": 1.0, "rev-vdW-DF2": 1.06, "RPBE": 1.74}, "agreement": "The slab's 3 methods with dispersion agree on the sign, and span 0.16 eV, or 18% of r²SCAN+rVV10's value. RPBE, without dispersion, has the same sign as r²SCAN+rVV10."}, {"quantity": "reaction energy with all the products on the surface, from the reactants apart", "eV": {"r²SCAN+rVV10": -0.01, "optB88-vdW": 0.01, "rev-vdW-DF2": 0.15, "RPBE": 0.71}, "agreement": "The slab's 3 methods with dispersion lie on both sides of zero, and span 0.16 eV."}, {"quantity": "reaction energy with the by-product in the gas, from the reactants apart", "eV": {"r²SCAN+rVV10": 0.92, "optB88-vdW": 0.76, "rev-vdW-DF2": 0.76, "RPBE": -1.17}, "agreement": "The slab's 3 methods with dispersion agree on the sign, and span 0.16 eV, or 17% of r²SCAN+rVV10's value. RPBE, without dispersion, has the opposite sign to r²SCAN+rVV10."}, {"quantity": "desorption energy of the by-product, which includes the surface's relaxation afterwards, with no barrier searched for", "eV": {"r²SCAN+rVV10": 0.93, "optB88-vdW": 0.74, "rev-vdW-DF2": 0.61, "RPBE": -1.88}, "agreement": "The slab's 3 methods with dispersion agree on the sign, and span 0.32 eV, or 34% of r²SCAN+rVV10's value. RPBE, without dispersion, has the opposite sign to r²SCAN+rVV10."}], "notes": ["The search met a form of the surface 0.11 eV below the one that it began from, and energies count from the lower. A state that doesn't share that form may be too high by about as much.", "Where two minima follow each other on the path, the saddle between them wasn't located. They can differ in conformation or in bonding."], "states": [{"state": "the path's start", "is": "a minimum", "energy_eV": -0.27, "lengths_Å": {"H160–O109": 4.08, "O159–H160": 0.96, "O159–Mo71": 6.17, "C104–Mo88": 2.13, "O105–Mo79": 2.19, "O105–Mo85": 2.42, "O105–Mo88": 2.1, "C106–Mo71": 2.42, "C106–Mo88": 2.45, "C107–Mo71": 2.14, "O109–Mo68": 2.2, "O109–Mo71": 2.32, "O109–Mo72": 2.2}, "bonded_neighbours_Å": {"Mo68": "O133 2.14, O109 2.20, 10 Mo at 2.68 to 3.23", "Mo71": "C107 2.14, C106 2.42, O109 2.32, 10 Mo at 2.69 to 3.13", "Mo72": "O147 2.18, O109 2.20, 10 Mo at 2.63 to 3.18", "Mo79": "O123 2.16, O105 2.19, C118 2.46, 10 Mo at 2.53 to 3.31", "Mo85": "O105 2.42, 10 Mo at 2.55 to 3.16", "Mo88": "O105 2.10, C104 2.13, C106 2.45, 10 Mo at 2.64 to 3.16", "C104": "O105 1.42, C106 1.47, C103 1.49, Mo88 2.13", "O105": "C104 1.42, Mo88 2.10, Mo79 2.19, Mo85 2.42", "C106": "H113 1.10, C107 1.47, C104 1.47, Mo71 2.42, Mo88 2.45", "C107": "O109 1.42, C106 1.47, C108 1.49, Mo71 2.14", "O109": "C107 1.42, Mo68 2.20, Mo72 2.20, Mo71 2.32", "O159": "H160 0.96, H161 0.97", "H160": "O159 0.96"}, "bader_charges_e": {"Mo68": 0.52, "Mo71": 0.39, "Mo72": 0.43, "Mo79": 0.63, "Mo85": 0.17, "Mo88": 0.42, "C104": 0.3, "O105": -1.14, "C106": -0.28, "C107": 0.3, "O109": -1.15, "O159": -1.16, "H160": 0.56, "sum over the atoms from the gas": -0.02}, "work_function_eV": 3.46, "dipole_e_Å": 1.17}, {"state": "intermediate 1", "is": "a minimum", "energy_eV": -0.25, "lengths_Å": {"H160–O109": 3.46, "O159–H160": 0.97, "O159–Mo71": 6.16, "C104–Mo88": 2.13, "O105–Mo79": 2.19, "O105–Mo85": 2.41, "O105–Mo88": 2.1, "C106–Mo71": 2.43, "C106–Mo88": 2.45, "C107–Mo71": 2.14, "O109–Mo68": 2.2, "O109–Mo71": 2.32, "O109–Mo72": 2.2}}, {"state": "the saddle", "is": "a saddle", "energy_eV": 0.9, "lengths_Å": {"H160–O109": 1.55, "O159–H160": 0.98, "O159–Mo71": 4.15, "C104–Mo88": 2.1, "O105–Mo79": 2.21, "O105–Mo85": 2.33, "O105–Mo88": 2.09, "C106–Mo71": 2.5, "C106–Mo88": 2.49, "C107–Mo71": 2.3, "O109–Mo68": 3.23, "O109–Mo71": 2.18, "O109–Mo72": 2.44}, "angles_deg": {"O159–H160–O109": 165, "Mo68–O109–H160": 64, "Mo71–O109–H160": 130, "Mo72–O109–H160": 94}, "imaginary_wavenumber_per_cm": 119, "bonded_neighbours_Å": {"Mo68": "O133 2.15, 10 Mo at 2.67 to 3.20", "Mo71": "O109 2.18, C107 2.30, C106 2.50, 10 Mo at 2.60 to 3.20", "Mo72": "O147 2.17, O109 2.44, 10 Mo at 2.60 to 3.19", "Mo79": "O123 2.17, O105 2.21, C118 2.43, 10 Mo at 2.54 to 3.29", "Mo85": "O105 2.33, 10 Mo at 2.55 to 3.14", "Mo88": "O105 2.09, C104 2.10, C106 2.49, 10 Mo at 2.60 to 3.23", "C104": "O105 1.44, C106 1.48, C103 1.49, Mo88 2.10", "O105": "C104 1.44, Mo88 2.09, Mo79 2.21, Mo85 2.33", "C106": "H113 1.09, C107 1.45, C104 1.48, Mo88 2.49, Mo71 2.50", "C107": "O109 1.34, C106 1.45, C108 1.49, Mo71 2.30", "O109": "C107 1.34, Mo71 2.18, Mo72 2.44", "O159": "H161 0.97, H160 0.98", "H160": "O159 0.98"}, "bader_charges_e": {"Mo68": 0.37, "Mo71": 0.37, "Mo72": 0.31, "Mo79": 0.61, "Mo85": 0.2, "Mo88": 0.4, "C104": 0.23, "O105": -1.13, "C106": -0.25, "C107": 0.52, "O109": -1.23, "O159": -1.22, "H160": 0.62}, "moments_muB": {"cell": 0.53, "Mo68": 0.01, "Mo71": 0.0, "Mo72": 0.01, "Mo79": 0.0, "Mo85": 0.0, "Mo88": 0.0, "C104": 0.0, "O105": 0.0, "C106": 0.0, "C107": 0.0, "O109": 0.0, "O159": 0.0, "H160": 0.0}, "work_function_eV": 3.1, "dipole_e_Å": 1.47, "other_bonds_since_the_reactants": "Mo87–O133 formed"}, {"state": "the path's end", "is": "a minimum", "energy_eV": -0.01, "lengths_Å": {"H160–O109": 1.05, "O159–H160": 1.4, "O159–Mo71": 3.15, "C104–Mo88": 2.2, "O105–Mo79": 2.17, "O105–Mo85": 2.29, "O105–Mo88": 2.08, "C106–Mo71": 3.65, "C106–Mo88": 3.24, "C107–Mo71": 3.27, "O109–Mo68": 3.68, "O109–Mo71": 2.26, "O109–Mo72": 3.3}, "bonded_neighbours_Å": {"Mo68": "O133 2.14, O159 2.14, 10 Mo at 2.61 to 3.26", "Mo71": "O109 2.26, 10 Mo at 2.59 to 3.13", "Mo72": "O147 2.18, O159 2.23, 10 Mo at 2.62 to 3.22", "Mo79": "O123 2.15, O105 2.17, C118 2.47, 10 Mo at 2.56 to 3.28", "Mo85": "O105 2.29, 10 Mo at 2.55 to 3.15", "Mo88": "O105 2.08, C104 2.20, 10 Mo at 2.59 to 3.19", "C104": "O105 1.45, C106 1.48, C103 1.51, Mo88 2.20", "O105": "C104 1.45, Mo88 2.08, Mo79 2.17, Mo85 2.29", "C106": "H113 1.09, C107 1.34, C104 1.48", "C107": "C106 1.34, C108 1.49, O109 1.38", "O109": "H160 1.05, C107 1.38, Mo71 2.26", "O159": "H161 0.97, Mo68 2.14, Mo72 2.23", "H160": "O109 1.05"}, "bader_charges_e": {"Mo68": 0.52, "Mo71": 0.28, "Mo72": 0.37, "Mo79": 0.62, "Mo85": 0.2, "Mo88": 0.4, "C104": 0.21, "O105": -1.13, "C106": 0.0, "C107": 0.48, "O109": -1.25, "O159": -1.24, "H160": 0.65}, "moments_muB": {"cell": 0.74, "Mo68": 0.0, "Mo71": 0.0, "Mo72": 0.03, "Mo79": 0.0, "Mo85": 0.0, "Mo88": 0.0, "C104": 0.0, "O105": 0.0, "C106": 0.0, "C107": 0.0, "O109": 0.0, "O159": 0.0, "H160": 0.0}, "work_function_eV": 3.08, "dipole_e_Å": 1.49, "other_bonds_since_the_reactants": "Mo68–O159 and Mo72–O159 formed"}, {"state": "the surface after the step", "is": "a minimum", "lengths_Å": {"O159–Mo71": 2.19}, "bonded_neighbours_Å": {"Mo68": "O133 2.17, O159 2.22, 10 Mo at 2.52 to 3.22", "Mo71": "O159 2.19, 10 Mo at 2.61 to 3.19", "Mo72": "O159 2.16, O147 2.16, 10 Mo at 2.61 to 3.15", "Mo79": "O123 2.15, C118 2.46, 10 Mo at 2.58 to 3.22", "Mo85": "10 Mo at 2.60 to 3.09", "Mo88": "10 Mo at 2.59 to 3.10", "O159": "H161 0.97, Mo72 2.16, Mo71 2.19, Mo68 2.22"}, "bader_charges_e": {"Mo68": 0.46, "Mo71": 0.2, "Mo72": 0.4, "Mo79": 0.39, "Mo85": 0.02, "Mo88": -0.01, "O159": -1.25}, "moments_muB": {"cell": 0.72, "Mo68": 0.0, "Mo71": -0.01, "Mo72": 0.03, "Mo79": 0.0, "Mo85": 0.0, "Mo88": -0.01, "O159": 0.0}, "work_function_eV": 3.26, "dipole_e_Å": 1.34, "other_bonds_since_the_reactants": "Mo68–O159 and Mo72–O159 formed"}, {"state": "the leaving gas", "is": "a molecule of C₅H₈O₂", "lengths_Å": {"H160–O109": 1.03}, "bonded_neighbours_Å": {"C104": "O105 1.25, C106 1.43, C103 1.50", "O105": "C104 1.25", "C106": "H113 1.08, C107 1.37, C104 1.43", "C107": "O109 1.31, C106 1.37, C108 1.49", "O109": "H160 1.03, C107 1.31", "H160": "O109 1.03"}, "bader_charges_e": {"C104": 0.92, "O105": -1.2, "C106": -0.05, "C107": 0.67, "O109": -1.2, "H160": 0.64}, "homo_lumo_gap_eV": {"r²SCAN+rVV10": 4.08}}], "vibrations_at_its_top": {"method": "r²SCAN+rVV10, harmonic, with imaginary wavenumbers written as negative", "moving_atoms": "C5H9O4", "zero_point_energy_less_the_reactants_eV": 0.1, "wavenumbers_per_cm": [3702, 3327, 3158, 3138, 3092, 3065, 3027, 2977, 2974, 1628, 1484, 1474, 1466, 1456, 1391, 1375, 1370, 1282, 1242, 1184, 1104, 1052, 1029, 1006, 966, 897, 844, 759, 738, 652, 576, 545, 508, 483, 457, 454, 434, 413, 410, 378, 350, 346, 321, 289, 263, 243, 216, 203, 182, 167, 150, 123, 110, -105]}, "positions_Å": {"the saddle": "Mo68 4.21 11.24 12.68; Mo71 1.97 13.52 12.70; Mo72 1.54 10.89 12.61; Mo79 5.17 16.69 12.76; Mo85 7.24 14.63 12.57; Mo88 4.55 13.89 12.59; C103 5.36 13.31 15.86; C104 4.69 13.95 14.69; O105 5.52 14.97 14.10; C106 3.27 14.36 14.67; C107 2.08 13.59 14.99; C108 1.30 13.96 16.21; O109 1.83 12.35 14.54; H110 5.38 14.02 16.69; H111 6.38 13.04 15.60; H112 4.83 12.41 16.17; H113 3.11 15.39 14.99; H114 0.23 13.79 16.08; H115 1.65 13.28 17.01; H116 1.49 14.98 16.53; O159 3.64 10.87 15.43; H160 2.86 11.43 15.23; H161 3.25 10.05 15.75", "the surface after the step": "Mo68 4.21 11.22 12.73; Mo71 1.99 13.50 12.60; Mo72 1.49 10.82 12.59; Mo79 5.08 16.66 12.68; Mo85 7.25 14.60 12.51; Mo88 4.62 14.08 12.51; O159 2.60 11.98 14.05; H161 2.54 11.85 15.00"}, "notes_on_the_results": {"doubts": ["A lower electronic state turned up at the path's end, and was relaxed there. The path itself was followed in a higher one.", "At the saddle none of the step's own bonds is clearly forming or breaking: each is either well beyond a bond's length or little changed by the unstable mode, in which O159 moves most. So it's either a very loose saddle or that of another motion on the way, such as a group's turning. Values that rest on it are this path's, and a better path may lie lower.", "The single point of the saddle has a force of 0.30 eV/Å, where the run that made its structure had 0.02. That run had no spin, and the single point has moments."]}}, {"sort": "the group's replacement by the co-reactant", "equation": "C₅H₇O₂* + H₂O → Hacac + OH* (path 2 of 2)", "reacting_bonds": {"where_the_path's_search_began": "at a Mo atom bonded to ten Mo and one O, for the third molecule that was tried", "bonds_to_form": ["H160–O95"], "bonds_to_break": ["O159–H160"], "pairs_that_the_search_drew_together": ["O159–Mo76"], "bonds_free_to_break_or_stay": ["C90–Mo67", "C90–Mo70", "C90–Mo75", "O91–Mo67", "O91–Mo70", "C92–Mo70", "C92–Mo80", "C93–Mo80", "O95–Mo75", "O95–Mo76"]}, "outcome": "One saddle was found on the path. The product has a lower form, which a learned potential found and DFT relaxed, and the way to it wasn't calculated.", "doubts": ["Some of these results are doubtful; see the notes after them."], "reference": "Its energies count from another form of the surface, 0.11 eV below the prepared one in r²SCAN+rVV10.", "values": [{"quantity": "barrier, from the bound molecule to the highest saddle", "eV": {"r²SCAN+rVV10": 0.62, "optB88-vdW": 0.73, "rev-vdW-DF2": 0.67, "RPBE": 0.72}, "agreement": "The slab's 3 methods with dispersion span 0.11 eV, or 18% of r²SCAN+rVV10's value."}, {"quantity": "energy of the highest saddle, from the reactants apart", "eV": {"r²SCAN+rVV10": 0.31, "optB88-vdW": 0.51, "rev-vdW-DF2": 0.5, "RPBE": 1.27}, "agreement": "The slab's 3 methods with dispersion agree on the sign, and span 0.20 eV, or 65% of r²SCAN+rVV10's value. RPBE, without dispersion, has the same sign as r²SCAN+rVV10."}, {"quantity": "reaction energy with all the products on the surface, from the reactants apart", "eV": {"r²SCAN+rVV10": -0.01, "optB88-vdW": 0.18, "rev-vdW-DF2": 0.19, "RPBE": 0.97}, "agreement": "The slab's 3 methods with dispersion lie on both sides of zero, and span 0.20 eV."}, {"quantity": "reaction energy with the by-product in the gas, from the reactants apart", "eV": {"r²SCAN+rVV10": 1.75, "optB88-vdW": 1.57, "rev-vdW-DF2": 1.56, "RPBE": -0.43}, "agreement": "The slab's 3 methods with dispersion agree on the sign, and span 0.19 eV, or 11% of r²SCAN+rVV10's value. RPBE, without dispersion, has the opposite sign to r²SCAN+rVV10."}, {"quantity": "the same, with the product in its settled form", "eV": {"r²SCAN+rVV10": 1.03, "optB88-vdW": 0.86, "rev-vdW-DF2": 0.84, "RPBE": -1.24}, "agreement": "The slab's 3 methods with dispersion agree on the sign, and span 0.19 eV, or 18% of r²SCAN+rVV10's value. RPBE, without dispersion, has the opposite sign to r²SCAN+rVV10."}, {"quantity": "desorption energy of the by-product, which includes the surface's relaxation afterwards, with no barrier searched for", "eV": {"r²SCAN+rVV10": 1.76, "optB88-vdW": 1.4, "rev-vdW-DF2": 1.37, "RPBE": -1.4}, "agreement": "The slab's 3 methods with dispersion agree on the sign, and span 0.39 eV, or 22% of r²SCAN+rVV10's value. RPBE, without dispersion, has the opposite sign to r²SCAN+rVV10."}], "notes": ["The search met a form of the surface 0.11 eV below the one that it began from, and energies count from the lower. A state that doesn't share that form may be too high by about as much."], "states": [{"state": "the saddle", "is": "a saddle", "energy_eV": 0.31, "lengths_Å": {"H160–O95": 1.33, "O159–H160": 1.09, "O159–Mo76": 2.26, "C90–Mo67": 2.39, "C90–Mo70": 2.57, "C90–Mo75": 2.46, "O91–Mo67": 2.06, "O91–Mo70": 2.2, "C92–Mo70": 2.3, "C92–Mo80": 2.36, "C93–Mo80": 2.21, "O95–Mo75": 2.23, "O95–Mo76": 2.48}, "angles_deg": {"O159–H160–O95": 150, "Mo75–O95–H160": 134, "Mo76–O95–H160": 65}, "imaginary_wavenumber_per_cm": 256, "bonded_neighbours_Å": {"Mo67": "O91 2.06, C90 2.39, 10 Mo at 2.68 to 3.25", "Mo70": "O91 2.20, C92 2.30, C90 2.57, 10 Mo at 2.55 to 3.19", "Mo75": "O95 2.23, C90 2.46, 10 Mo at 2.56 to 3.23", "Mo76": "O159 2.26, O95 2.48, 10 Mo at 2.55 to 3.18", "Mo80": "C93 2.21, C92 2.36, 10 Mo at 2.56 to 3.18", "C90": "O91 1.44, C89 1.52, C92 1.52, Mo67 2.39, Mo75 2.46, Mo70 2.57", "O91": "C90 1.44, Mo67 2.06, Mo70 2.20", "C92": "H99 1.10, C93 1.46, C90 1.52, Mo70 2.30, Mo80 2.36", "C93": "O95 1.43, C92 1.46, C94 1.51, Mo80 2.21", "O95": "C93 1.43, Mo75 2.23, Mo76 2.48", "O159": "H161 0.97, H160 1.09, Mo76 2.26, Mo81 2.37", "H160": "O159 1.09"}, "bader_charges_e": {"Mo67": 0.37, "Mo70": 0.36, "Mo75": 0.43, "Mo76": 0.23, "Mo80": 0.29, "C90": 0.14, "O91": -1.13, "C92": -0.35, "C93": 0.24, "O95": -1.16, "O159": -1.26, "H160": 0.64}, "work_function_eV": 2.99, "dipole_e_Å": 1.57, "other_bonds_since_the_reactants": "Mo81–O159 formed"}, {"state": "the path's end", "is": "a minimum", "energy_eV": -0.01, "lengths_Å": {"H160–O95": 0.99, "O159–H160": 1.63, "O159–Mo76": 2.14, "C90–Mo67": 2.36, "C90–Mo70": 2.55, "C90–Mo75": 2.56, "O91–Mo67": 2.09, "O91–Mo70": 2.18, "C92–Mo70": 2.29, "C92–Mo80": 2.39, "C93–Mo80": 2.21, "O95–Mo75": 2.33, "O95–Mo76": 2.91}, "bonded_neighbours_Å": {"Mo67": "O91 2.09, C90 2.36, 10 Mo at 2.67 to 3.24", "Mo70": "O91 2.18, C92 2.29, C90 2.55, 10 Mo at 2.54 to 3.19", "Mo75": "O95 2.33, C90 2.56, 10 Mo at 2.58 to 3.23", "Mo76": "O159 2.14, 10 Mo at 2.55 to 3.23", "Mo80": "C93 2.21, C92 2.39, 10 Mo at 2.59 to 3.23", "C90": "O91 1.44, C92 1.52, C89 1.52, Mo67 2.36, Mo70 2.55, Mo75 2.56", "O91": "C90 1.44, Mo67 2.09, Mo70 2.18, Mo69 2.46", "C92": "H99 1.10, C93 1.45, C90 1.52, Mo70 2.29, Mo80 2.39", "C93": "C92 1.45, C94 1.50, O95 1.46, Mo80 2.21", "O95": "H160 0.99, C93 1.46, Mo75 2.33", "O159": "H161 0.96, Mo76 2.14, Mo81 2.22", "H160": "O95 0.99"}, "bader_charges_e": {"Mo67": 0.36, "Mo70": 0.37, "Mo75": 0.37, "Mo76": 0.23, "Mo80": 0.31, "C90": 0.14, "O91": -1.14, "C92": -0.34, "C93": 0.2, "O95": -1.17, "O159": -1.23, "H160": 0.63}, "work_function_eV": 3.01, "dipole_e_Å": 1.55, "other_bonds_since_the_reactants": "Mo69–O91 and Mo81–O159 formed"}, {"state": "the surface after the step", "is": "a minimum", "lengths_Å": {"O159–Mo76": 2.1}, "bonded_neighbours_Å": {"Mo67": "10 Mo at 2.57 to 3.13", "Mo70": "10 Mo at 2.55 to 3.21", "Mo75": "10 Mo at 2.62 to 3.09", "Mo76": "O159 2.10, 10 Mo at 2.59 to 3.22", "Mo80": "10 Mo at 2.57 to 3.09", "O159": "H161 0.97, Mo76 2.10, Mo81 2.18"}, "bader_charges_e": {"Mo67": -0.06, "Mo70": -0.06, "Mo75": -0.03, "Mo76": 0.27, "Mo80": -0.02, "O159": -1.2}, "work_function_eV": 3.11, "dipole_e_Å": 1.46, "other_bonds_since_the_reactants": "Mo81–O159 formed"}, {"state": "the settled product", "bonded_neighbours_Å": {"Mo67": "10 Mo at 2.58 to 3.13", "Mo70": "O151 2.16, 10 Mo at 2.57 to 3.36", "Mo75": "10 Mo at 2.62 to 3.13", "Mo76": "O159 2.24, 10 Mo at 2.61 to 3.19", "Mo80": "O159 2.22, 10 Mo at 2.57 to 3.14", "O159": "H161 0.96, Mo81 2.16, Mo80 2.22, Mo76 2.24"}, "bader_charges_e": {"Mo67": -0.03, "Mo70": 0.16, "Mo75": -0.01, "Mo76": 0.15, "Mo80": 0.14, "O159": -1.26}, "work_function_eV": 3.02, "dipole_e_Å": 1.55}], "notes_on_the_results": {"doubts": ["The path's start lies 0.51 eV above the adsorbed complex. No path up to it was converged, so a higher saddle may lie there."]}}], "notes_on_the_results": {"doubts": ["The layer is crowded, in that its weakest molecule gains 2.1 eV less than a lone one in r²SCAN+rVV10. Any one molecule's loss can relieve that, so a fast loss may only thin the layer.", "The face has rearranged under the bound molecule, in that 1 of its Mo–O bonds parted. The binding includes that, and no barrier to it was searched for."]}, "run_times": ["r²SCAN+rVV10 relaxation, with the learned potential PET-MAD choosing the steps, 7 runs (146 to 161 atoms): 226 to 1,692 s each on 16 vCPUs (AMD EPYC).", "r²SCAN+rVV10 single point, with a search for lower electronic states, 14 runs (146 to 161 atoms): 1,089 to 3,316 s each on 16 vCPUs (AMD EPYC, Intel Xeon).", "r²SCAN+rVV10 relaxation of a molecule in the DFT code, with the learned potential PET-MAD choosing the steps, 3 runs (3 to 15 atoms): 14 to 46 s each on 8 vCPUs (AMD EPYC, Intel Xeon).", "r²SCAN+rVV10 single point of a molecule in the DFT code, with a search for lower electronic states, 3 runs (3 to 15 atoms): 15 to 49 s each on 8 vCPUs (AMD EPYC, Intel Xeon).", "search for the step's paths with the learned potential PET-MAD and D3(BJ) (161 atoms): 8,234 s on 32 vCPUs (AMD EPYC).", "r²SCAN+rVV10 search for saddles and their ends in the DFT code, with the learned potential PET-MAD choosing the steps, 2 runs (161 atoms): 9,869 to 22,114 s each on 16 vCPUs (AMD EPYC).", "anneals by molecular dynamics, and relaxations with a learned potential, and not DFT, 2 runs (146 atoms): 51 to 88 s each on one shared H100.", "rev-vdW-DF2 single point, with a search for lower electronic states, 3 runs (146 to 158 atoms): 748 to 1,586 s each on 16 vCPUs (AMD EPYC, Intel Xeon).", "optB88-vdW single point, with a search for lower electronic states, 3 runs (146 to 158 atoms): 597 to 1,080 s each on 16 vCPUs (AMD EPYC, Intel Xeon).", "RPBE single point, with a search for lower electronic states, 3 runs (146 to 158 atoms): 501 to 1,712 s each on 16 vCPUs (AMD EPYC, Intel Xeon).", "rev-vdW-DF2 single point of a molecule in the DFT code, with a search for lower electronic states, 3 runs (3 to 15 atoms): 9 to 62 s each on 8 vCPUs (AMD EPYC, Intel Xeon).", "optB88-vdW single point of a molecule in the DFT code, with a search for lower electronic states, 3 runs (3 to 15 atoms): 16 to 65 s each on 8 vCPUs (AMD EPYC, Intel Xeon).", "RPBE single point of a molecule in the DFT code, with a search for lower electronic states, 3 runs (3 to 15 atoms): 6 to 31 s each on 8 vCPUs (AMD EPYC, Intel Xeon).", "rev-vdW-DF2 single points on 4 structures in the DFT code, with a search for lower electronic states (161 atoms): 3,249 s on 16 vCPUs (Intel Xeon).", "optB88-vdW single points on 4 structures in the DFT code, with a search for lower electronic states (161 atoms): 3,550 s on 16 vCPUs (AMD EPYC).", "RPBE single points on 4 structures in the DFT code, with a search for lower electronic states (161 atoms): 2,772 s on 16 vCPUs (Intel Xeon).", "r²SCAN+rVV10 relaxation, with the learned potential PET-MAD choosing the steps, 3 runs (146 to 161 atoms): 1,044 to 2,660 s each on 32 vCPUs (Intel Xeon).", "r²SCAN+rVV10 single point, with a search for lower electronic states, 3 runs (146 to 161 atoms): 933 to 1,572 s each on 32 vCPUs (Intel Xeon).", "rev-vdW-DF2 single points on 4 structures in the DFT code, with a search for lower electronic states (161 atoms): 4,765 s on 32 vCPUs (Intel Xeon).", "optB88-vdW single points on 4 structures in the DFT code, with a search for lower electronic states (161 atoms): 1,548 s on 32 vCPUs (AMD EPYC).", "RPBE single points on 4 structures in the DFT code, with a search for lower electronic states (161 atoms): 6,557 s on 32 vCPUs (Intel Xeon).", "r²SCAN+rVV10 force constants by finite differences in the DFT code, 13 runs (158 to 161 atoms): 1,105 to 13,714 s each on 16 vCPUs (AMD EPYC, Intel Xeon).", "r²SCAN+rVV10 force constants by finite differences in the DFT code, 2 runs (3 to 15 atoms): 57 to 1,148 s each on 8 vCPUs (AMD EPYC, Intel Xeon).", "r²SCAN+rVV10 force constants by finite differences in the DFT code, 3 runs (146 to 161 atoms): 3,172 to 3,680 s each on 32 vCPUs (AMD EPYC, Intel Xeon)."]}